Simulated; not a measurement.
{"material": "amorphous SiO₂/largely crystalline HfO₂ with an oxide layer of 50% Ca and 50% Sr", "family": "dipole layers between amorphous silica and largely crystalline hafnia", "design": {"dopant": "Sr", "codopant": "Ca", "share": 50}, "added_cations_1e14_per_cm2": {"Ca": 3.63, "Sr": 3.63}, "method": "Learned potentials made this structure. NEP89 quenched the two films, and PET-MAD relaxed them, and then, with every mass set to 25 u, melted the middle of the stack at 5000 K, held it at 3200 K for 4.5 ps, cooled it to 1400 K in 9 ps and then to 100 K, and relaxed it. r²SCAN at 500 eV (PAW, Γ point, dipole correction) then relaxed it for up to 12 steps, towards 0.12 eV/Å. Atoms tagged 0 stayed where the potentials put them, and those tagged 2 moved as one body. The undoped stacks' and crystalline oxides' values were calculated beforehand in the DFT code, with the same PAW files. A threshold shift is the vacuum step of a blank, which is the same stack with a layer of HfO₂, less this stack's.", "check_against_measurements": "This method missed its check: for six elements, differences between mean shifts were 0.32 V off, where 0.25 was allowed and predicting no change gives 0.44. That supports a large change's direction, and not its size. The other quantities are unchecked. No measured shift was compared for Ca. Measured with Sr alone, in other stacks: the most negative of five caps of unknown dose (Kirsch et al., Applied Physics Letters, 2008), whose shifts were 0.25 to 0.6 V in size (Sivasubramani et al., VLSI Symposium 2007).", "limits": "There is no silicon channel, gate metal or fixed charge, and the layer was put at the interface by hand. The potentials have no explicit long-range electrostatics. PET-MAD's energies favour large dipoles more than r²SCAN's do, so it probably exaggerates differences between layers. The slab's free faces can set its gap. The melt's height is fixed by an assumed volume for each oxide, which the added thickness mostly repeats.", "note": "This is one small glass. Its step scatters from glass to glass by 0.6 to 1.2 V, depending on the layer, so only the mean of many is a prediction. A state's shares are as the DFT code divides it among the atoms, and another division would give other shares.", "zero_of_the_shifts": "The blank only adds HfO₂ to HfO₂, which should shift nothing, yet its vacuum step lies 0.26 ± 0.05 V from that of the stack with no layer, for an unknown cause. So the zero of these shifts is unsure by about that much, and those from the blank were mostly more negative than the measured ones.", "threshold_shift_of_all_cells_V": {"mean": -1.178, "standard_error": 0.075, "cells": 127, "mean_from_the_stack_with_no_layer": -0.917}, "r2SCAN": {"vacuum_step_hafnia_less_silica_eV": -0.344, "slab_gap_eV": 4.317, "highest_filled_state_shares": {"Si": 0.0, "O": 0.95, "Hf": 0.05, "Ca": 0.0, "Sr": 0.0}, "lowest_empty_state_shares": {"Si": 0.01, "O": 0.43, "Hf": 0.53, "Ca": 0.02, "Sr": 0.01}, "threshold_shift_V": -1.798, "largest_force_left_eV_per_angstrom": 0.05, "dopants": {"Ca": {"effective_coordination_number": 5.54, "oxygen_bond_angstrom": 2.372, "share_of_its_oxygens_on_Si": 0.48, "share_of_its_oxygens_on_Hf": 0.74}, "Sr": {"effective_coordination_number": 5.34, "oxygen_bond_angstrom": 2.572, "share_of_its_oxygens_on_Si": 0.9, "share_of_its_oxygens_on_Hf": 0.3}}, "Si_O_Si_bridges": 40, "oxygens_on_one_Si": 16, "O_O_bonds": 0}, "structure_from_the_learned_potentials": {"cell_angstrom": [10.5, 10.5, 29.0], "elements": "Si Si O O O Si O Si Si O O Si O O Si O O O O O O Si O O Si Si Si Si O O O Si O O O O Si O Si O O O O O Si O O O Si O O Si O Si O O Si O O O Si O Si O O O O O Si O Si O Hf O Hf O O O O O O O O O Hf Hf Hf Hf O O O O O O O Hf Hf Hf O O O O O Hf Hf O O O O Hf O Hf O O O Hf O Hf Hf O Hf O O Hf O O O O Hf Hf Hf O Hf O O O O O Hf O Hf O O O O O O O Ca O O Sr Ca Ca O Ca O Sr Sr Sr", "tags": "1101001110111000010010110100001001100010000000110111110001011111001110111111111111212121212221121122212222212222121221221212122121211121211112221111111111111111", "positions_angstrom": [[8.319, 6.32, 12.08], [5.612, 7.471, 9.513], [6.332, 1.3, 5.249], [8.854, 7.288, 10.919], [5.314, 8.679, 8.456], [4.929, 1.329, 6.103], [0.546, 0.729, 11.915], [8.542, 3.825, 10.584], [9.87, 10.445, 12.807], [9.841, 3.925, 6.976], [8.241, 2.413, 11.226], [5.637, 9.916, 14.691], [1.986, 5.157, 9.861], [1.359, 10.039, 5.495], [8.41, 9.022, 7.443], [3.289, 8.158, 5.676], [5.456, 6.79, 6.472], [7.709, 4.929, 11.524], [3.045, 9.826, 7.688], [9.927, 9.384, 7.014], [4.363, 6.52, 10.02], [8.284, 3.799, 7.438], [1.74, 3.053, 11.435], [0.115, 9.229, 13.566], [10.483, 0.13, 6.141], [10.272, 5.521, 14.624], [7.74, 1.018, 6.023], [6.879, 6.454, 7.167], [4.402, 2.863, 6.183], [0.426, 1.409, 7.011], [7.111, 7.12, 12.897], [3.821, 6.833, 6.455], [3.861, 0.31, 5.412], [5.562, 2.169, 12.513], [9.389, 6.022, 13.271], [8.003, 7.577, 6.838], [0.567, 2.962, 7.402], [3.082, 6.84, 7.933], [0.998, 3.898, 10.272], [7.867, 2.301, 7.01], [8.279, 9.181, 9.035], [9.19, 0.723, 5.27], [6.716, 6.516, 8.786], [3.444, 5.372, 5.828], [4.472, 10.071, 8.462], [1.948, 3.514, 6.828], [7.074, 9.819, 15.331], [4.26, 10.447, 9.996], [2.856, 9.693, 6.058], [2.582, 7.529, 15.907], [10.064, 4.425, 10.802], [3.294, 5.725, 9.089], [6.061, 8.231, 10.872], [3.98, 7.939, 16.521], [8.104, 3.951, 9.029], [0.556, 2.949, 9.02], [3.469, 4.04, 6.778], [8.914, 0.687, 13.898], [7.447, 10.14, 6.805], [9.383, 4.307, 15.339], [4.31, 1.886, 13.434], [8.838, 9.824, 11.599], [9.304, 8.778, 10.352], [0.922, 2.23, 13.972], [3.98, 4.497, 8.283], [5.157, 0.792, 7.636], [0.341, 8.84, 10.079], [5.806, 9.456, 13.108], [1.51, 1.897, 12.577], [7.414, 4.981, 6.742], [5.725, 7.924, 12.453], [4.359, 7.256, 12.801], [7.512, 4.611, 19.716], [7.545, 7.833, 18.243], [6.614, 1.689, 18.624], [5.564, 5.59, 19.335], [6.072, 0.236, 19.826], [4.582, 9.038, 15.482], [4.825, 6.547, 16.475], [7.71, 6.748, 15.757], [4.129, 8.475, 18.041], [7.987, 0.191, 18.148], [2.414, 9.638, 23.742], [5.836, 8.214, 20.192], [2.412, 2.953, 22.217], [5.038, 2.72, 16.172], [5.911, 8.202, 22.223], [9.174, 3.341, 17.165], [4.162, 6.799, 21.737], [5.901, 3.123, 20.095], [9.413, 9.634, 23.747], [7.661, 9.321, 21.93], [2.411, 1.577, 23.689], [9.4, 8.802, 20.125], [2.387, 3.349, 20.002], [4.164, 0.288, 23.314], [6.467, 5.517, 16.598], [0.857, 4.887, 19.583], [2.412, 6.828, 23.692], [0.662, 9.321, 21.927], [0.665, 6.8, 21.736], [5.956, 3.758, 17.722], [0.662, 4.071, 21.924], [5.912, 2.954, 22.217], [7.663, 0.287, 23.315], [2.41, 4.386, 23.744], [7.66, 6.801, 21.736], [2.885, 5.672, 19.165], [4.161, 1.55, 21.733], [7.662, 5.537, 23.316], [0.664, 1.549, 21.731], [9.412, 2.953, 22.217], [8.283, 2.881, 18.969], [5.913, 4.382, 23.746], [3.488, 3.671, 17.088], [4.162, 5.537, 23.318], [7.663, 1.549, 21.732], [7.498, 9.27, 19.563], [0.663, 5.537, 23.315], [9.412, 6.824, 23.69], [8.608, 0.383, 16.199], [4.162, 4.072, 21.929], [2.598, 8.339, 20.16], [9.412, 8.203, 22.221], [8.196, 5.232, 17.83], [4.165, 9.324, 21.926], [9.412, 1.573, 23.686], [9.454, 4.785, 20.236], [2.413, 8.204, 22.22], [0.764, 8.564, 19.376], [0.663, 0.288, 23.313], [7.359, 2.077, 16.385], [4.266, 7.128, 19.589], [0.248, 6.793, 18.575], [5.912, 9.631, 23.751], [1.284, 9.706, 17.998], [9.413, 4.384, 23.744], [9.409, 9.046, 16.454], [4.085, 4.001, 19.011], [0.417, 4.009, 17.888], [9.09, 7.146, 17.238], [5.913, 1.572, 23.684], [7.663, 4.072, 21.927], [5.909, 6.823, 23.692], [4.812, 1.389, 17.734], [6.038, 4.269, 15.141], [10.084, 1.708, 16.532], [3.744, 3.019, 14.465], [1.06, 9.035, 15.754], [10.297, 6.859, 15.539], [1.248, 5.004, 14.382], [7.789, 3.0, 13.627], [1.539, 3.155, 15.799], [8.626, 8.22, 14.359], [3.026, 1.156, 12.698], [3.91, 10.424, 19.464], [4.992, 0.939, 14.697], [6.572, 0.596, 10.937], [3.519, 5.674, 14.38], [2.304, 9.45, 11.163]]}, "structure_after_r2SCAN": {"cell_angstrom": [10.5, 10.5, 29.0], "elements": "Si Si O O O Si O Si Si O O Si O O Si O O O O O O Si O O Si Si Si Si O O O Si O O O O Si O Si O O O O O Si O O O Si O O Si O Si O O Si O O O Si O Si O O O O O Si O Si O Hf O Hf O O O O O O O O O Hf Hf Hf Hf O O O O O O O Hf Hf Hf O O O O O Hf Hf O O O O Hf O Hf O O O Hf O Hf Hf O Hf O O Hf O O O O Hf Hf Hf O Hf O O O O O Hf O Hf O O O O O O O Ca O O Sr Ca Ca O Ca O Sr Sr Sr", "tags": "1101001110111000010010110100001001100010000000110111110001011111001110111111111111212121212221121122212222212222121221221212122121211121211112221111111111111111", "positions_angstrom": [[8.241, 6.42, 12.036], [5.618, 7.48, 9.51], [6.332, 1.3, 5.249], [8.77, 7.361, 10.861], [5.314, 8.679, 8.456], [4.929, 1.329, 6.103], [0.521, 0.882, 11.791], [8.541, 3.888, 10.582], [9.879, 10.578, 12.69], [9.841, 3.925, 6.976], [8.27, 2.479, 11.238], [5.606, 10.132, 14.594], [1.972, 5.192, 9.825], [1.359, 10.039, 5.495], [8.41, 9.022, 7.443], [3.289, 8.158, 5.676], [5.456, 6.79, 6.472], [7.686, 4.996, 11.498], [3.045, 9.826, 7.688], [9.927, 9.384, 7.014], [4.384, 6.511, 10.018], [8.284, 3.799, 7.438], [1.73, 3.177, 11.45], [0.176, 9.367, 13.4], [10.483, 0.13, 6.141], [10.22, 5.709, 14.514], [7.74, 1.018, 6.023], [6.879, 6.454, 7.167], [4.402, 2.863, 6.183], [0.426, 1.409, 7.011], [7.014, 7.186, 12.857], [3.821, 6.833, 6.455], [3.861, 0.31, 5.412], [5.509, 2.355, 12.308], [9.378, 6.227, 13.163], [8.003, 7.577, 6.838], [0.567, 2.962, 7.402], [3.082, 6.84, 7.933], [0.979, 3.946, 10.248], [7.867, 2.301, 7.01], [8.279, 9.181, 9.035], [9.19, 0.723, 5.27], [6.716, 6.516, 8.786], [3.444, 5.372, 5.828], [4.472, 10.071, 8.462], [1.948, 3.514, 6.828], [6.996, 10.025, 15.319], [4.257, 10.458, 9.989], [2.856, 9.693, 6.058], [2.536, 7.698, 15.788], [10.052, 4.509, 10.75], [3.305, 5.731, 9.088], [6.059, 8.296, 10.831], [3.938, 8.184, 16.335], [8.104, 3.951, 9.029], [0.556, 2.949, 9.02], [3.469, 4.04, 6.778], [8.901, 0.762, 13.805], [7.447, 10.14, 6.805], [9.25, 4.538, 15.177], [4.298, 2.063, 13.276], [8.82, 9.909, 11.541], [9.298, 8.825, 10.338], [0.969, 2.186, 13.968], [3.98, 4.497, 8.283], [5.157, 0.792, 7.636], [0.339, 8.876, 10.094], [5.858, 9.599, 13.038], [1.519, 1.966, 12.532], [7.414, 4.981, 6.742], [5.677, 8.065, 12.406], [4.243, 7.517, 12.715], [7.493, 4.96, 19.531], [7.607, 8.146, 18.164], [6.594, 2.026, 18.478], [5.57, 5.974, 19.125], [6.108, 0.634, 19.736], [4.407, 9.354, 15.288], [4.865, 6.856, 16.181], [7.695, 7.072, 15.619], [4.13, 8.736, 17.838], [7.967, 0.512, 18.006], [2.413, 10.124, 23.587], [5.791, 8.654, 20.021], [2.411, 3.44, 22.061], [5.01, 2.983, 16.011], [5.91, 8.689, 22.067], [9.157, 3.618, 17.024], [4.161, 7.286, 21.581], [5.875, 3.531, 19.923], [9.413, 10.12, 23.591], [7.661, 9.808, 21.774], [2.41, 2.064, 23.534], [9.421, 9.217, 19.976], [2.392, 3.744, 19.83], [4.163, 0.775, 23.158], [6.464, 5.779, 16.357], [0.854, 5.223, 19.381], [2.412, 7.314, 23.536], [0.662, 9.808, 21.771], [0.664, 7.287, 21.58], [5.922, 4.073, 17.531], [0.661, 4.558, 21.768], [5.911, 3.441, 22.061], [7.662, 0.774, 23.16], [2.409, 4.873, 23.588], [7.66, 7.288, 21.58], [2.885, 6.047, 18.979], [4.16, 2.037, 21.577], [7.662, 6.024, 23.16], [0.664, 2.036, 21.575], [9.412, 3.44, 22.061], [8.243, 3.215, 18.801], [5.913, 4.869, 23.59], [3.471, 3.983, 16.9], [4.161, 6.024, 23.162], [7.663, 2.036, 21.576], [7.513, 9.626, 19.429], [0.662, 6.024, 23.159], [9.412, 7.311, 23.534], [8.582, 0.63, 16.071], [4.162, 4.558, 21.773], [2.613, 8.769, 19.993], [9.412, 8.69, 22.065], [8.17, 5.529, 17.639], [4.165, 9.81, 21.77], [9.412, 2.06, 23.53], [9.451, 5.083, 20.044], [2.413, 8.69, 22.064], [0.765, 8.896, 19.221], [0.662, 0.775, 23.157], [7.319, 2.353, 16.208], [4.263, 7.491, 19.449], [0.232, 7.11, 18.453], [5.911, 10.118, 23.595], [1.23, 9.964, 17.779], [9.412, 4.871, 23.588], [9.4, 9.303, 16.26], [4.083, 4.378, 18.823], [0.399, 4.32, 17.697], [9.081, 7.427, 17.103], [5.913, 2.058, 23.528], [7.662, 4.558, 21.771], [5.909, 7.309, 23.536], [4.789, 1.688, 17.593], [5.988, 4.516, 14.927], [10.035, 1.976, 16.407], [3.712, 3.201, 14.286], [1.061, 9.254, 15.575], [10.284, 7.046, 15.419], [1.166, 5.108, 14.266], [7.685, 3.125, 13.569], [1.518, 3.32, 15.714], [8.593, 8.474, 14.201], [3.037, 1.238, 12.6], [3.97, 10.755, 19.374], [5.06, 1.187, 14.528], [6.563, 0.697, 10.872], [3.434, 5.848, 14.274], [2.297, 9.468, 11.221]]}, "run_times": ["melt and quench of 2 cells with the learned potential PET-MAD, 64 runs (160 atoms): 1,929 to 5,325 s each on 4 vCPUs (AMD EPYC, Intel Xeon).", "r²SCAN relaxation, 127 runs (160 atoms): 106 to 887 s each on 16 vCPUs (AMD EPYC, Intel Xeon).", "HSE06 single point, 4 runs (160 atoms): 398 to 723 s each on 16 vCPUs (AMD EPYC, Intel Xeon)."]}